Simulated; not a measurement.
{"formula": "MgRhTe", "space_group": "F-43m", "property": "Bader charges", "method": {"name": "r²SCAN, with Bader's analysis of the density", "program": "our DFT code", "known_error": "In our tests on over 100 crystals, our DFT code's and VASP's mean charges of an element differed by 0.01 e in the median, and by about 0.3 e at most, in perchlorates, where our DFT code's match a calculation with all the electrons."}, "notes": ["A Bader charge is not an oxidation state: in a salt it's usually smaller, and in an alloy it also counts how the atoms share the space.", "Our own script averages the atoms' charges, and gives any maximum of the density on a bond between two like atoms of a non-metal or metalloid to those atoms.", "Electrons between the atoms, as in an electride, count as an atom's unless the density has a maximum there.", "The values leave out spin–orbit coupling."], "structure": {"cell": {"a": 6.218}, "sites": [["Mg", "4a", 0, 0, 0], ["Rh", "4c", 0.25, 0.25, 0.25], ["Te", "4b", 0.5, 0.5, 0.5]], "relaxed_in": "r²SCAN", "starting_structure": "a calculated one from the Alexandria database"}, "values": {"mean_charges_e": {"Mg": 1.62, "Rh": -1.16, "Te": -0.46}, "mean_basin_volumes_Å3": {"Mg": 6.0, "Rh": 24.2, "Te": 29.9}}, "ground_state": {"method": "r²SCAN", "program": "our DFT code", "energy_above_hull_meV_per_atom": 107, "magnetic_order": "none"}, "run_times": {"this_property": ["Our DFT code, r²SCAN single point with Bader charges (3 atoms, 15×15×15 k-mesh): 9 s on 4 vCPUs (AMD EPYC)."]}}